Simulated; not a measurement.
{"formula": "Au2O(SeO3)2", "space_group": "Pba2", "property": "point defect", "of": {"defect": "interstitial O"}, "method": {"name": "r²SCAN+rVV10 supercell at one k-point, searched from several starting structures in PBEsol, corrected for its size, and set against HSE06's band edges", "program": "VASP 6.6.1, with our DFT code for the band edges and the permittivity, and pydefect 0.10.1 for the correction", "known_error": "This sort of defect wasn't checked systematically, but donors' levels deeper than 0.1 eV were 0.4 eV from measured ones on average, and anion vacancies' 0.6 eV; formation energies were 0.5 eV off for Schottky and Frenkel pairs, nearly all in halides, and a like calculation of neutral oxygen vacancies was 0.8 eV off."}, "notes": ["Charges from 0 to −2 were calculated, in a supercell of 88 atoms whose images lie 10.5 Å apart. There, at one mean-value k-point, away from Γ, VASP relaxed nine defect structures with PBEsol, and then, with r²SCAN+rVV10, the best at each charge that the defect held. A relaxation stops, often at its first step in the second functional, once it is predicted to gain under 4 meV more in the first or 8 meV in the second, and that gain is counted. One that runs out of steps may have up to 50 meV left. The size correction (after Kumagai and Oba) uses a static permittivity of 4.3 to 9.6 by axis.", "By these energies the crystal can't form from O₂ at 1000 K and 1 bar (−1.10 eV for O), so, of the growths that its competing phases allow, the one that needs the least of that gas is taken, whether or not it is the best. These energies put the crystal 5 meV per atom above its competing phases of other formulas, which is within the functional's error, so it is taken as level with them, which narrows the chemical potentials' range or fixes them. From its element at 0 K, whatever else that would form, it costs 0.29 eV less.", "Only its likeliest places were calculated, so a lower one may have been missed. Only the nearest neighbours are listed, so longer bonds may be left out. HSE06 often makes so wide a gap too narrow, by a few tenths of an eV or, in the widest, by over 2 eV, so levels may lie further from one edge or both than is given, and one just inside the true gap may be missed. The edges' error also passes into the formation energies of charged states, and of those with a shallow or localised carrier.", "The remaining notes are on the crystal's structure and ground state.", "In our tests on compounds of Rh, Ir, Pd, Pt or Au with oxygen or a halogen, the gap in r²SCAN+rVV10 was typically 30 to 50% narrower than HSE06's, which may itself be too wide."], "caution": "Some of these results are doubtful; see the notes after them.", "structure": {"cell": {"a": 6.911, "b": 11.419, "c": 3.977}, "sites": [["Au", "4c", 0.1927, 0.0645, 0], ["Se", "4c", 0.1059, 0.3271, 0.2644], ["O", "2a", 0, 0, 0.6879], ["O", "4c", 0.0324, 0.2107, 0.0148], ["O", "4c", 0.1223, 0.6247, 0.3614], ["O", "4c", 0.1587, 0.4173, 0.9298]], "relaxed_in": "r²SCAN+rVV10", "starting_structure": "a calculated one from the Materials Project"}, "values": {"host_band_gap_eV": 3.0, "stable_charges": [0], "further_charges_may_be_stable": true, "transition_levels": [], "formation_energy_with_fermi_level_at_valence_band_top_eV": {"0": 1.15, "-1": 4.55, "-2": 7.25}, "formation_energy_with_fermi_level_in_mid_gap_eV": 1.15, "growth_for_these_energies": {"chemical_potentials_from_elements_at_0_K_eV": {"O": -0.29}, "in_equilibrium_with": ["elemental Au", "solid Au₂O₃ from the Materials Project"]}}, "ground_state": {"method": "r²SCAN+rVV10", "program": "our DFT code", "energy_above_hull_meV_per_atom": 5, "magnetic_order": "none"}, "notes_on_the_results": {"notes": ["Aligned by the mean electrostatic potential, HSE06's valence-band top lies 0.88 eV below r²SCAN+rVV10's, and its conduction-band bottom 0.48 eV above r²SCAN+rVV10's, whose gap is 1.64 eV with the supercell's settings. These values leave out spin–orbit coupling, which widens the ground state's gap by 0.03 eV. Unless it is said below, a deep level stays put while those edges move, so its depth changes by that edge's shift.", "The defect is neutral at every Fermi level, with no level in the gap. No negative state was found to be stable in the gap (though the crossing (0/−2) lies only 0.05 eV inside the conduction band).", "At a charge of 0, it has 1 O at 1.37 Å, and one O atom has moved 0.7 Å away from it.", "At a charge of −2 it or the atoms near it can rearrange, but the best such structure that was found misses being stable by 0.11 eV where it comes nearest: it has 1 Se at 1.69 Å, and one O atom has moved 0.9 Å away from it.", "No run was made at a positive charge, since the search stops where PBEsol shows no level of the defect's own for more holes, so such a state isn't ruled out. Not every starting structure settled in the search for a distortion that traps a hole at a charge of −2, so a lower state at a charge of −1 may have been missed.", "These further numbers aren't settled. At a charge of −1 the search for a trapped hole found one that is bound by 1.90 eV, but its level reached the gap's other edge, where this method can't follow it. The distortion that traps the hole costs 0.58 eV, so that its light would peak at 0.52 eV."]}, "run_times": {"this_property": ["Our DFT code, r²SCAN single point, 2 runs (22 atoms): 20 s (30 k-points) and 49 s (120 k-points) on 4 vCPUs (AMD EPYC).", "Our DFT code, r²SCAN single point with band energies (22 atoms, 30 k-points, bands at 72 k-points): 19 s on 16 vCPUs (AMD EPYC).", "Our DFT code, r²SCAN single point with band energies, 3 runs (22 atoms): from 22 s (30 k-points, bands at 8 k-points) to 32 s (30 k-points, bands at 26 k-points) on 4 vCPUs (AMD EPYC), summing to 81 s.", "Our DFT code, HSE06 single point with band energies (22 atoms, 30 k-points, bands at 2 k-points): 1.9 min on 16 vCPUs (AMD EPYC).", "Our DFT code, r²SCAN DFPT Γ-point phonons, permittivity and Born charges with their ground state (22 atoms, 48 k-points, further k-points of its own for the field's response): 12 min on 4 vCPUs (Intel Xeon Platinum 8124M).", "pydefect, finite-size charge corrections, 15 runs: 2 to 7 s each on 4 vCPUs (AMD EPYC), summing to 55 s.", "Its runs, timed or not, include those on the perfect crystal, and any on an element, but not those behind its hull of competing phases."]}}